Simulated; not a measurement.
{"formula": "Tb(HCO2)3", "space_group": "R3m", "property": "second-order optical susceptibility", "method": {"name": "r²SCAN perturbation theory to third order, for the electrons at low frequency with the ions held", "program": "Our DFT code, with our own scripts for the figures over directions", "known_error": "In our tests on 17 crystals with gaps over 1.5 eV in r²SCAN, a main entry was typically 15% from the one measured with infrared light and at worst 3 times it, in NaNO₂, and small entries were far rougher."}, "notes": ["The response has local fields but no excitons, and keeps r²SCAN's own gap, which is about 4.6 eV on its k-mesh, though a mesh can miss the band edges.", "d is half of χ⁽²⁾, in Voigt's notation with x along a and z along c. Symmetry, and Kleinman's at low frequency, gives the entries that aren't listed, and all change sign in the inverted crystal.", "A powder's d is Kurtz and Perry's root mean square over orientations, which ignores phase matching. The largest d is a size, without its sign.", "Miller's ratio is the powder's d over the cube of the mean linear susceptibility.", "The tests that give the known error had no compound of Tb.", "The remaining notes are on the crystal's structure and ground state.", "Tb is calculated as trivalent, with its 4f electrons held in the core, so their moment and levels are left out. Its PAW file is pslibrary's, regenerated with an added f projector that was set by agreement with VASP.", "Tb's filled 4f level can really lie above the anions' bands, and narrow the gap greatly.", "The gap in r²SCAN is usually too narrow, unless a real 4f level lies inside it."], "caution": "Some of these results are doubtful; see the notes after them.", "structure": {"cell": {"a": 10.377, "c": 3.968}, "sites": [["Tb", "3a", 0, 0, 0], ["H", "9b", 0.1614, 0.8386, 0.4752], ["C", "9b", 0.1797, 0.8203, 0.212], ["O", "9b", 0.1317, 0.8683, 0.9836], ["O", "9b", 0.2493, 0.7507, 0.1608]], "relaxed_in": "r²SCAN", "starting_structure": "a calculated one from the Materials Project"}, "values": {"powder_d_pm_per_V": 1.5, "largest_d_with_pump_and_harmonic_polarised_alike_pm_per_V": 2.14, "light_polarised_for_that_d": "at θ = 85° from z and φ = 30° from x", "d_pm_per_V": {"d22": 2.12, "d33": -0.57, "d31": -0.18}, "refractive_indices_for_light_polarised": {"across c": 1.727, "along c": 1.712}, "miller_ratio_pm_per_V": 0.198}, "ground_state": {"method": "r²SCAN", "program": "our DFT code", "energy_above_hull_meV_per_atom": 128, "magnetic_order_without_4f_moments": "none"}, "notes_on_the_results": {"notes": ["The k-points, the basis and the real-space grids leave an error of up to about 7% of the largest entry of χ⁽²⁾. That is the program's own bound, whose part from the k-points was 2 to 25 times the true error in our tests."]}, "run_times": {"this_property": ["Our DFT code, r²SCAN DFPT Raman tensors and χ⁽²⁾ with their ground state (13 atoms, 4×4×4 k-mesh, 4×4×4 k-mesh for the field's response in a reduced basis): 2.0 min on 16 vCPUs (AMD EPYC)."]}}